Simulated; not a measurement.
{"material": "amorphous Sc₁O₁.₂₉N₀.₁₄ on GaN", "family": "amorphous insulators on GaN and silicon carbide", "design": {"channel": "GaN", "host": "Sc", "guest": null, "share": 0.1, "nitrogen": 0.1}, "what": "one periodic stack of amorphous Sc₁O₁.₂₉N₀.₁₄ and GaN(0001), with two interfaces", "formula": "Ga120Sc47H18N127O69", "method": "Quenched from the melt with the learned potential PET-MAD, and partly relaxed in r²SCAN with the channel's inner planes held. The barriers use this stack's line-up, HSE06 edges for the channel, and dielectric-dependent PBE0 edges for the vibrating glass. The channel is two mirrored halves, whose backs are capped with hydrogen and face each other across a gap.", "check_against_measurements": {"summary": "Barriers for holes were compared with 18 photoemission values from three groups, mostly of simple oxides on GaN. A change of insulator within one group's values was 0.63 eV off, against 1.03 eV for predicting no change, but among the metal oxides alone it was hardly better than predicting no change. Barriers for electrons failed the same check (1.6 eV off, no better than no change), and oxynitrides, the interface's own dipole and the other properties are unchecked.", "properties": {"barrier for holes": {"bar": "missed, with an error in a change of 0.63 eV, where 0.5 was allowed and predicting no change gives 1.03", "least_change_taken_as_resolved": "0.65 eV"}}, "failed": {"barrier for electrons": "an error in a change of 1.63 eV, against a bar of 0.50 and 1.60 for predicting no change"}}, "known_limit": "Against 12 measured cases on GaN and SiC, ten of this method's conduction edges were within about 0.8 eV, as often high as low. MgO's was about 3 eV too low, and that of an oxide of Al and Ti 1.5 eV too high. So a change in the barrier for electrons between insulators was no better than predicting none.", "caveats": ["By our own rule, a cell is partly crystallised if its cations' strongest Bragg peak is over half a perfect crystal's. Glassy ones have 0.15 to 0.4 of it, and some lie between.", "The hybrid's gaps of these glasses can miss those of real films by about 2 eV either way. Silica's is 9.9 eV against a measured 8.9 (Afanas'ev and Stesmans, 2000), and MgO's barriers on GaN are 2.3 eV for holes and 0.1 for electrons, against a measured 1.2 and 2.8 (Supardan and colleagues, 2019)."], "quench_ps": 13.8, "partly_crystallised": false, "strongest_bragg_peak_of_the_cations": 0.34, "barriers_ev": {"electrons": 2.369, "holes": -0.468}, "r2scan_gap_at_one_k_point_ev": 1.096, "largest_force_left_ev_angstrom": 0.057, "structure_from_learned_potential": {"lattice_angstrom": [[9.567, 5.524, 0.0], [-9.567, 5.524, 0.0], [0.0, 0.0, 46.518]], "sites_fractional": [["Ga", 0.0024, 0.4958, 0.6052], ["Ga", 0.1677, 0.8297, 0.5949], ["Ga", 0.0033, 0.9991, 0.6044], ["Ga", 0.1681, 0.3328, 0.6034], ["Ga", 0.3378, 0.6631, 0.6061], ["Ga", 0.3354, 0.1646, 0.6026], ["Ga", 0.5033, 0.4997, 0.6028], ["Ga", 0.6716, 0.8279, 0.6039], ["Ga", 0.5051, 0.9959, 0.6044], ["Ga", 0.6691, 0.3295, 0.6026], ["Ga", 0.8366, 0.6611, 0.6039], ["Ga", 0.8355, 0.1622, 0.6007], ["N", 0.1713, 0.6634, 0.5901], ["N", 0.3378, 0.9977, 0.5898], ["N", 0.1686, 0.1648, 0.5898], ["N", 0.3357, 0.5003, 0.5895], ["N", 0.5032, 0.8287, 0.5908], ["N", 0.5019, 0.3311, 0.5895], ["N", 0.6717, 0.6637, 0.5895], ["N", 0.8362, 0.994, 0.5892], ["N", 0.6657, 0.1608, 0.5885], ["N", 0.8368, 0.4965, 0.5895], ["N", 0.0014, 0.8315, 0.5888], ["N", 0.0025, 0.3315, 0.5889], ["Ga", 0.1673, 0.6634, 0.547], ["Ga", 0.3361, 0.0018, 0.5465], ["Ga", 0.1664, 0.1666, 0.5477], ["Ga", 0.3335, 0.5002, 0.5477], ["Ga", 0.5003, 0.8323, 0.5482], ["Ga", 0.5008, 0.3338, 0.5474], ["Ga", 0.6672, 0.6664, 0.5475], ["Ga", 0.8335, 0.9987, 0.5473], ["Ga", 0.6664, 0.166, 0.547], ["Ga", 0.834, 0.4996, 0.5477], ["Ga", 0.9979, 0.8332, 0.5465], ["Ga", 0.0007, 0.3334, 0.5473], ["N", 0.0, 0.5, 0.5336], ["N", 0.1667, 0.8333, 0.5336], ["N", 0.0, 0.0, 0.5336], ["N", 0.1667, 0.3333, 0.5336], ["N", 0.3333, 0.6667, 0.5336], ["N", 0.3333, 0.1667, 0.5336], ["N", 0.5, 0.5, 0.5336], ["N", 0.6667, 0.8333, 0.5336], ["N", 0.5, 0.0, 0.5336], ["N", 0.6667, 0.3333, 0.5336], ["N", 0.8333, 0.6667, 0.5336], ["N", 0.8333, 0.1667, 0.5336], ["Ga", 0.0, 0.5, 0.4915], ["Ga", 0.1667, 0.8333, 0.4915], ["Ga", 0.0, 0.0, 0.4915], ["Ga", 0.1667, 0.3333, 0.4915], ["Ga", 0.3333, 0.6667, 0.4915], ["Ga", 0.3333, 0.1667, 0.4915], ["Ga", 0.5, 0.5, 0.4915], ["Ga", 0.6667, 0.8333, 0.4915], ["Ga", 0.5, 0.0, 0.4915], ["Ga", 0.6667, 0.3333, 0.4915], ["Ga", 0.8333, 0.6667, 0.4915], ["Ga", 0.8333, 0.1667, 0.4915], ["N", 0.1667, 0.6667, 0.4777], ["N", 0.3333, 1.0, 0.4777], ["N", 0.1667, 0.1667, 0.4777], ["N", 0.3333, 0.5, 0.4777], ["N", 0.5, 0.8333, 0.4777], ["N", 0.5, 0.3333, 0.4777], ["N", 0.6667, 0.6667, 0.4777], ["N", 0.8333, 1.0, 0.4777], ["N", 0.6667, 0.1667, 0.4777], ["N", 0.8333, 0.5, 0.4777], ["N", 0.0, 0.8333, 0.4777], ["N", 1.0, 0.3333, 0.4777], ["Ga", 0.1667, 0.6667, 0.4357], ["Ga", 0.3333, 1.0, 0.4357], ["Ga", 0.1667, 0.1667, 0.4357], ["Ga", 0.3333, 0.5, 0.4357], ["Ga", 0.5, 0.8333, 0.4357], ["Ga", 0.5, 0.3333, 0.4357], ["Ga", 0.6667, 0.6667, 0.4357], ["Ga", 0.8333, 1.0, 0.4357], ["Ga", 0.6667, 0.1667, 0.4357], ["Ga", 0.8333, 0.5, 0.4357], ["Ga", 0.0, 0.8333, 0.4357], ["Ga", 1.0, 0.3333, 0.4357], ["N", 0.0, 0.5, 0.4219], ["N", 0.1667, 0.8333, 0.4219], ["N", 0.0, 0.0, 0.4219], ["N", 0.1667, 0.3333, 0.4219], ["N", 0.3333, 0.6667, 0.4219], ["N", 0.3333, 0.1667, 0.4219], ["N", 0.5, 0.5, 0.4219], ["N", 0.6667, 0.8333, 0.4219], ["N", 0.5, 0.0, 0.4219], ["N", 0.6667, 0.3333, 0.4219], ["N", 0.8333, 0.6667, 0.4219], ["N", 0.8333, 0.1667, 0.4219], ["Ga", 0.0, 0.5, 0.3798], ["Ga", 0.1667, 0.8333, 0.3798], ["Ga", 0.0, 0.0, 0.3798], ["Ga", 0.1667, 0.3333, 0.3798], ["Ga", 0.3333, 0.6667, 0.3798], ["Ga", 0.3333, 0.1667, 0.3798], ["Ga", 0.5, 0.5, 0.3798], ["Ga", 0.6667, 0.8333, 0.3798], ["Ga", 0.5, 0.0, 0.3798], ["Ga", 0.6667, 0.3333, 0.3798], ["Ga", 0.8333, 0.6667, 0.3798], ["Ga", 0.8333, 0.1667, 0.3798], ["N", 0.1667, 0.6667, 0.3661], ["N", 0.3333, 1.0, 0.3661], ["N", 0.1667, 0.1667, 0.3661], ["N", 0.3333, 0.5, 0.3661], ["N", 0.5, 0.8333, 0.3661], ["N", 0.5, 0.3333, 0.3661], ["N", 0.6667, 0.6667, 0.3661], ["N", 0.8333, 1.0, 0.3661], ["N", 0.6667, 0.1667, 0.3661], ["N", 0.8333, 0.5, 0.3661], ["N", 0.0, 0.8333, 0.3661], ["N", 1.0, 0.3333, 0.3661], ["H", 0.3333, 1.0, 0.3441], ["H", 0.1667, 0.1667, 0.3441], ["H", 0.3333, 0.5, 0.3441], ["H", 0.5, 0.8333, 0.3441], ["H", 0.6667, 0.6667, 0.3441], ["H", 0.6667, 0.1667, 0.3441], ["H", 0.8333, 0.5, 0.3441], ["H", 0.0, 0.8333, 0.3441], ["H", 1.0, 0.3333, 0.3441], ["Ga", 0.0068, 0.5132, 0.9982], ["Ga", 0.1719, 0.8395, 0.9995], ["Ga", 0.0059, 0.0058, 0.0061], ["Ga", 0.1582, 0.3407, 0.9919], ["Ga", 0.3381, 0.6767, 0.0018], ["Ga", 0.3417, 0.1652, 0.9958], ["Ga", 0.4974, 0.5015, 0.0074], ["Ga", 0.6626, 0.8345, 0.9999], ["Ga", 0.5048, 0.0018, 0.0019], ["Ga", 0.6769, 0.3439, 0.9996], ["Ga", 0.8305, 0.6686, 0.9985], ["Ga", 0.8331, 0.1726, 0.0065], ["N", 0.1693, 0.6733, 0.0144], ["N", 0.3374, 0.0031, 0.0141], ["N", 0.1742, 0.1764, 0.0095], ["N", 0.3284, 0.4998, 0.0124], ["N", 0.5048, 0.8371, 0.0163], ["N", 0.5026, 0.3352, 0.0126], ["N", 0.6668, 0.6691, 0.0142], ["N", 0.8352, 0.0037, 0.013], ["N", 0.669, 0.1752, 0.0154], ["N", 0.8397, 0.51, 0.0137], ["N", 0.9982, 0.8349, 0.0136], ["N", 0.9998, 0.341, 0.0133], ["Ga", 0.1664, 0.6674, 0.0559], ["Ga", 0.3334, 1.0, 0.0557], ["Ga", 0.1707, 0.1711, 0.0547], ["Ga", 0.3304, 0.4998, 0.0557], ["Ga", 0.5002, 0.8336, 0.057], ["Ga", 0.5003, 0.3313, 0.0559], ["Ga", 0.6686, 0.6681, 0.0566], ["Ga", 0.8322, 0.9993, 0.0571], ["Ga", 0.6656, 0.1677, 0.0571], ["Ga", 0.8349, 0.5013, 0.0554], ["Ga", 1.0, 0.8315, 0.0562], ["Ga", 0.0021, 0.3366, 0.0558], ["N", 0.0, 0.5, 0.0696], ["N", 0.1667, 0.8333, 0.0696], ["N", 0.0, 0.0, 0.0696], ["N", 0.1667, 0.3333, 0.0696], ["N", 0.3333, 0.6667, 0.0696], ["N", 0.3333, 0.1667, 0.0696], ["N", 0.5, 0.5, 0.0696], ["N", 0.6667, 0.8333, 0.0696], ["N", 0.5, 0.0, 0.0696], ["N", 0.6667, 0.3333, 0.0696], ["N", 0.8333, 0.6667, 0.0696], ["N", 0.8333, 0.1667, 0.0696], ["Ga", 0.0, 0.5, 0.1117], ["Ga", 0.1667, 0.8333, 0.1117], ["Ga", 0.0, 0.0, 0.1117], ["Ga", 0.1667, 0.3333, 0.1117], ["Ga", 0.3333, 0.6667, 0.1117], ["Ga", 0.3333, 0.1667, 0.1117], ["Ga", 0.5, 0.5, 0.1117], ["Ga", 0.6667, 0.8333, 0.1117], ["Ga", 0.5, 0.0, 0.1117], ["Ga", 0.6667, 0.3333, 0.1117], ["Ga", 0.8333, 0.6667, 0.1117], ["Ga", 0.8333, 0.1667, 0.1117], ["N", 0.1667, 0.6667, 0.1254], ["N", 0.3333, 1.0, 0.1254], ["N", 0.1667, 0.1667, 0.1254], ["N", 0.3333, 0.5, 0.1254], ["N", 0.5, 0.8333, 0.1254], ["N", 0.5, 0.3333, 0.1254], ["N", 0.6667, 0.6667, 0.1254], ["N", 0.8333, 1.0, 0.1254], ["N", 0.6667, 0.1667, 0.1254], ["N", 0.8333, 0.5, 0.1254], ["N", 0.0, 0.8333, 0.1254], ["N", 1.0, 0.3333, 0.1254], ["Ga", 0.1667, 0.6667, 0.1675], ["Ga", 0.3333, 1.0, 0.1675], ["Ga", 0.1667, 0.1667, 0.1675], ["Ga", 0.3333, 0.5, 0.1675], ["Ga", 0.5, 0.8333, 0.1675], ["Ga", 0.5, 0.3333, 0.1675], ["Ga", 0.6667, 0.6667, 0.1675], ["Ga", 0.8333, 1.0, 0.1675], ["Ga", 0.6667, 0.1667, 0.1675], ["Ga", 0.8333, 0.5, 0.1675], ["Ga", 0.0, 0.8333, 0.1675], ["Ga", 1.0, 0.3333, 0.1675], ["N", 0.0, 0.5, 0.1813], ["N", 0.1667, 0.8333, 0.1813], ["N", 0.0, 0.0, 0.1813], ["N", 0.1667, 0.3333, 0.1813], ["N", 0.3333, 0.6667, 0.1813], ["N", 0.3333, 0.1667, 0.1813], ["N", 0.5, 0.5, 0.1813], ["N", 0.6667, 0.8333, 0.1813], ["N", 0.5, 0.0, 0.1813], ["N", 0.6667, 0.3333, 0.1813], ["N", 0.8333, 0.6667, 0.1813], ["N", 0.8333, 0.1667, 0.1813], ["Ga", 0.0, 0.5, 0.2233], ["Ga", 0.1667, 0.8333, 0.2233], ["Ga", 0.0, 0.0, 0.2233], ["Ga", 0.1667, 0.3333, 0.2233], ["Ga", 0.3333, 0.6667, 0.2233], ["Ga", 0.3333, 0.1667, 0.2233], ["Ga", 0.5, 0.5, 0.2233], ["Ga", 0.6667, 0.8333, 0.2233], ["Ga", 0.5, 0.0, 0.2233], ["Ga", 0.6667, 0.3333, 0.2233], ["Ga", 0.8333, 0.6667, 0.2233], ["Ga", 0.8333, 0.1667, 0.2233], ["N", 0.1667, 0.6667, 0.2371], ["N", 0.3333, 1.0, 0.2371], ["N", 0.1667, 0.1667, 0.2371], ["N", 0.3333, 0.5, 0.2371], ["N", 0.5, 0.8333, 0.2371], ["N", 0.5, 0.3333, 0.2371], ["N", 0.6667, 0.6667, 0.2371], ["N", 0.8333, 1.0, 0.2371], ["N", 0.6667, 0.1667, 0.2371], ["N", 0.8333, 0.5, 0.2371], ["N", 0.0, 0.8333, 0.2371], ["N", 1.0, 0.3333, 0.2371], ["H", 0.3333, 1.0, 0.259], ["H", 0.1667, 0.1667, 0.259], ["H", 0.3333, 0.5, 0.259], ["H", 0.5, 0.8333, 0.259], ["H", 0.6667, 0.6667, 0.259], ["H", 0.6667, 0.1667, 0.259], ["H", 0.8333, 0.5, 0.259], ["H", 0.0, 0.8333, 0.259], ["H", 1.0, 0.3333, 0.259], ["Sc", 0.851, 0.8201, 0.6691], ["O", 0.5403, 0.7631, 0.7512], ["O", 0.1395, 0.7742, 0.9022], ["O", 0.5133, 0.9908, 0.7408], ["Sc", 0.3564, 0.8176, 0.674], ["O", 0.6493, 0.6292, 0.9085], ["O", 0.696, 0.346, 0.7452], ["O", 0.5624, 0.3002, 0.9107], ["O", 0.78, 0.0427, 0.821], ["O", 0.071, 0.4691, 0.9008], ["Sc", 0.2209, 0.5696, 0.9368], ["Sc", 0.6896, 0.9972, 0.6651], ["N", 0.1949, 0.6471, 0.8495], ["N", 0.3711, 0.6713, 0.9039], ["Sc", 0.2669, 0.9954, 0.9272], ["O", 0.4596, 0.8662, 0.8007], ["Sc", 0.0029, 0.1409, 0.7159], ["O", 0.339, 0.6646, 0.6467], ["Sc", 0.8422, 0.3153, 0.6617], ["O", 0.5646, 0.0134, 0.9655], ["O", 0.0115, 0.984, 0.6436], ["O", 0.9856, 0.3184, 0.8037], ["O", 0.6755, 0.8933, 0.9058], ["Sc", 0.654, 0.936, 0.7283], ["O", 0.0341, 0.0833, 0.8041], ["Sc", 0.5747, 0.1662, 0.9391], ["O", 0.1879, 0.178, 0.6947], ["O", 0.3367, 0.1581, 0.643], ["N", 0.194, 0.6388, 0.7815], ["O", 0.3808, 0.145, 0.9585], ["Sc", 0.1394, 0.4358, 0.7748], ["O", 0.337, 0.9911, 0.6866], ["Sc", 0.8495, 0.8895, 0.8215], ["O", 0.5434, 0.4819, 0.7445], ["Sc", 0.9309, 0.3756, 0.9334], ["Sc", 0.074, 0.6659, 0.8134], ["O", 0.8218, 0.9788, 0.6963], ["O", 0.4811, 0.3063, 0.6932], ["O", 0.7163, 0.7255, 0.8468], ["Sc", 0.2381, 0.5048, 0.8733], ["O", 0.6806, 0.8218, 0.6445], ["O", 0.233, 0.8464, 0.7435], ["O", 0.6289, 0.1866, 0.7981], ["Sc", 0.7665, 0.8023, 0.9305], ["O", 0.5061, 0.8507, 0.8555], ["O", 0.4977, 0.503, 0.6423], ["Sc", 0.3832, 0.8053, 0.7629], ["O", 0.7044, 0.3567, 0.9608], ["O", 0.1863, 0.3031, 0.7493], ["O", 0.8241, 0.1492, 0.6399], ["Sc", 0.3446, 0.3346, 0.6621], ["O", 0.8222, 0.1291, 0.7457], ["Sc", 0.5625, 0.7169, 0.878], ["O", 0.3532, 0.7137, 0.9636], ["O", 0.42, 0.5724, 0.8508], ["Sc", 0.0013, 0.719, 0.9365], ["O", 0.8729, 0.5357, 0.9114], ["Sc", 0.5572, 0.3017, 0.7765], ["Sc", 0.7987, 0.1712, 0.7883], ["Sc", 0.7153, 0.5142, 0.7192], ["O", 0.9339, 0.1452, 0.8778], ["O", 0.2538, 0.1105, 0.8943], ["O", 0.3693, 0.1892, 0.7512], ["O", 0.8137, 0.6676, 0.9585], ["Sc", 0.3388, 0.8319, 0.8797], ["Sc", 0.1851, 0.0086, 0.8287], ["Sc", 0.47, 0.1898, 0.8757], ["O", 0.862, 0.674, 0.6428], ["O", 0.6343, 0.1575, 0.8635], ["O", 0.6925, 0.659, 0.6932], ["O", 0.6692, 0.3069, 0.6417], ["Sc", 0.3665, 0.0298, 0.7291], ["O", 0.3499, 0.4792, 0.692], ["Sc", 0.8313, 0.3038, 0.7239], ["Sc", 0.081, 0.6421, 0.7372], ["Sc", 0.1777, 0.1454, 0.7726], ["O", 0.5266, 0.8321, 0.6912], ["O", 0.1959, 0.3266, 0.8495], ["O", 0.0074, 0.4379, 0.7452], ["Sc", 0.367, 0.6849, 0.8219], ["O", 0.3168, 0.1993, 0.8081], ["Sc", 0.736, 0.0863, 0.8874], ["O", 0.1876, 0.347, 0.6428], ["Sc", 0.0514, 0.0541, 0.8911], ["O", 0.016, 0.9737, 0.853], ["O", 0.5233, 0.3736, 0.8549], ["Sc", 0.9548, 0.8251, 0.7647], ["N", 0.1172, 0.3712, 0.9549], ["O", 0.9744, 0.9002, 0.9214], ["O", 0.156, 0.8607, 0.9612], ["Sc", 0.3644, 0.3444, 0.7236], ["N", 0.4381, 0.9852, 0.9128], ["Sc", 0.6856, 0.4832, 0.9266], ["O", 0.5021, 0.9843, 0.6447], ["O", 0.8425, 0.4641, 0.6945], ["Sc", 0.16, 0.4744, 0.6714], ["Sc", 0.9793, 0.63, 0.6706], ["O", 0.0259, 0.8272, 0.6858], ["O", 0.0256, 0.5617, 0.959], ["Sc", 0.0044, 0.1942, 0.8351], ["Sc", 0.545, 0.0253, 0.8298], ["O", 0.7736, 0.7788, 0.7843], ["Sc", 0.5697, 0.6212, 0.7745], ["N", 0.0694, 0.8435, 0.8019], ["N", 0.0131, 0.4951, 0.6453], ["O", 0.0349, 0.0098, 0.7442], ["Sc", 0.702, 0.539, 0.8396], ["O", 0.9006, 0.5738, 0.8422], ["O", 0.3558, 0.0001, 0.8478], ["O", 0.1676, 0.6555, 0.6939], ["O", 0.7674, 0.1957, 0.9231], ["O", 0.9036, 0.6521, 0.7416], ["Sc", 0.0172, 0.5982, 0.878], ["Sc", 0.1668, 0.0166, 0.6714], ["Sc", 0.3846, 0.3902, 0.8277], ["O", 0.6822, 0.1592, 0.6895], ["O", 0.6541, 0.8205, 0.9614], ["O", 0.596, 0.4736, 0.8017], ["Sc", 0.5069, 0.8529, 0.9358], ["Sc", 0.527, 0.6486, 0.6727], ["O", 0.3729, 0.5285, 0.795], ["Sc", 0.5183, 0.1743, 0.6682], ["O", 0.9854, 0.3043, 0.6933]]}, "structure_after_r2scan": {"lattice_angstrom": [[9.567, 5.524, 0.0], [-9.567, 5.524, 0.0], [0.0, 0.0, 46.518]], "sites_fractional": [["Ga", 0.9997, 0.4958, 0.6055], ["Ga", 0.1658, 0.8301, 0.5951], ["Ga", 0.0016, 0.9993, 0.6045], ["Ga", 0.1661, 0.3334, 0.6036], ["Ga", 0.3358, 0.6633, 0.6062], ["Ga", 0.333, 0.165, 0.6028], ["Ga", 0.5013, 0.4999, 0.603], ["Ga", 0.6699, 0.8285, 0.6041], ["Ga", 0.5035, 0.996, 0.6046], ["Ga", 0.6666, 0.3295, 0.6028], ["Ga", 0.8346, 0.6611, 0.6043], ["Ga", 0.8334, 0.1625, 0.6011], ["N", 0.1694, 0.6637, 0.5901], ["N", 0.3362, 0.9983, 0.5898], ["N", 0.1668, 0.1655, 0.5897], ["N", 0.3339, 0.5005, 0.5894], ["N", 0.5016, 0.829, 0.5906], ["N", 0.4998, 0.3314, 0.5895], ["N", 0.67, 0.6641, 0.5896], ["N", 0.8346, 0.9947, 0.5893], ["N", 0.6641, 0.1612, 0.5885], ["N", 0.8344, 0.4966, 0.5895], ["N", 0.9995, 0.8315, 0.5888], ["N", 0.0004, 0.3315, 0.589], ["Ga", 0.1672, 0.6634, 0.5473], ["Ga", 0.3362, 0.002, 0.5469], ["Ga", 0.1662, 0.1669, 0.5479], ["Ga", 0.3334, 0.5003, 0.5479], ["Ga", 0.5002, 0.8324, 0.5484], ["Ga", 0.5006, 0.3339, 0.5476], ["Ga", 0.6671, 0.6665, 0.5478], ["Ga", 0.8333, 0.9989, 0.5476], ["Ga", 0.6662, 0.1661, 0.5473], ["Ga", 0.8337, 0.4996, 0.548], ["Ga", 0.9975, 0.8332, 0.5468], ["Ga", 0.0004, 0.3334, 0.5476], ["N", 0.0, 0.5, 0.5336], ["N", 0.1667, 0.8333, 0.5336], ["N", 0.0, 0.0, 0.5336], ["N", 0.1667, 0.3333, 0.5336], ["N", 0.3333, 0.6667, 0.5336], ["N", 0.3333, 0.1667, 0.5336], ["N", 0.5, 0.5, 0.5336], ["N", 0.6667, 0.8333, 0.5336], ["N", 0.5, 0.0, 0.5336], ["N", 0.6667, 0.3333, 0.5336], ["N", 0.8333, 0.6667, 0.5336], ["N", 0.8333, 0.1667, 0.5336], ["Ga", 0.0, 0.5, 0.4915], ["Ga", 0.1667, 0.8333, 0.4915], ["Ga", 0.0, 0.0, 0.4915], ["Ga", 0.1667, 0.3333, 0.4915], ["Ga", 0.3333, 0.6667, 0.4915], ["Ga", 0.3333, 0.1667, 0.4915], ["Ga", 0.5, 0.5, 0.4915], ["Ga", 0.6667, 0.8333, 0.4915], ["Ga", 0.5, 0.0, 0.4915], ["Ga", 0.6667, 0.3333, 0.4915], ["Ga", 0.8333, 0.6667, 0.4915], ["Ga", 0.8333, 0.1667, 0.4915], ["N", 0.1667, 0.6667, 0.4777], ["N", 0.3333, 1.0, 0.4777], ["N", 0.1667, 0.1667, 0.4777], ["N", 0.3333, 0.5, 0.4777], ["N", 0.5, 0.8333, 0.4777], ["N", 0.5, 0.3333, 0.4777], ["N", 0.6667, 0.6667, 0.4777], ["N", 0.8333, 1.0, 0.4777], ["N", 0.6667, 0.1667, 0.4777], ["N", 0.8333, 0.5, 0.4777], ["N", 0.0, 0.8333, 0.4777], ["N", 1.0, 0.3333, 0.4777], ["Ga", 0.1667, 0.6667, 0.4357], ["Ga", 0.3333, 1.0, 0.4357], ["Ga", 0.1667, 0.1667, 0.4357], ["Ga", 0.3333, 0.5, 0.4357], ["Ga", 0.5, 0.8333, 0.4357], ["Ga", 0.5, 0.3333, 0.4357], ["Ga", 0.6667, 0.6667, 0.4357], ["Ga", 0.8333, 1.0, 0.4357], ["Ga", 0.6667, 0.1667, 0.4357], ["Ga", 0.8333, 0.5, 0.4357], ["Ga", 0.0, 0.8333, 0.4357], ["Ga", 1.0, 0.3333, 0.4357], ["N", 0.0, 0.5, 0.4219], ["N", 0.1667, 0.8333, 0.4219], ["N", 0.0, 0.0, 0.4219], ["N", 0.1667, 0.3333, 0.4219], ["N", 0.3333, 0.6667, 0.4219], ["N", 0.3333, 0.1667, 0.4219], ["N", 0.5, 0.5, 0.4219], ["N", 0.6667, 0.8333, 0.4219], ["N", 0.5, 0.0, 0.4219], ["N", 0.6667, 0.3333, 0.4219], ["N", 0.8333, 0.6667, 0.4219], ["N", 0.8333, 0.1667, 0.4219], ["Ga", 0.0, 0.5, 0.3798], ["Ga", 0.1667, 0.8333, 0.3798], ["Ga", 0.0, 0.0, 0.3798], ["Ga", 0.1667, 0.3333, 0.3798], ["Ga", 0.3333, 0.6667, 0.3798], ["Ga", 0.3333, 0.1667, 0.3798], ["Ga", 0.5, 0.5, 0.3798], ["Ga", 0.6667, 0.8333, 0.3798], ["Ga", 0.5, 0.0, 0.3798], ["Ga", 0.6667, 0.3333, 0.3798], ["Ga", 0.8333, 0.6667, 0.3798], ["Ga", 0.8333, 0.1667, 0.3798], ["N", 0.1667, 0.6667, 0.3661], ["N", 0.3333, 1.0, 0.3661], ["N", 0.1667, 0.1667, 0.3661], ["N", 0.3333, 0.5, 0.3661], ["N", 0.5, 0.8333, 0.3661], ["N", 0.5, 0.3333, 0.3661], ["N", 0.6667, 0.6667, 0.3661], ["N", 0.8333, 1.0, 0.3661], ["N", 0.6667, 0.1667, 0.3661], ["N", 0.8333, 0.5, 0.3661], ["N", 0.0, 0.8333, 0.3661], ["N", 1.0, 0.3333, 0.3661], ["H", 0.3333, 1.0, 0.3441], ["H", 0.1667, 0.1667, 0.3441], ["H", 0.3333, 0.5, 0.3441], ["H", 0.5, 0.8333, 0.3441], ["H", 0.6667, 0.6667, 0.3441], ["H", 0.6667, 0.1667, 0.3441], ["H", 0.8333, 0.5, 0.3441], ["H", 0.0, 0.8333, 0.3441], ["H", 1.0, 0.3333, 0.3441], ["Ga", 0.0039, 0.5106, 0.9975], ["Ga", 0.168, 0.8365, 0.9991], ["Ga", 0.0032, 0.0032, 0.005], ["Ga", 0.1538, 0.3389, 0.9917], ["Ga", 0.3345, 0.6745, 0.0012], ["Ga", 0.3383, 0.1627, 0.9957], ["Ga", 0.4958, 0.5008, 0.0067], ["Ga", 0.6579, 0.8316, 0.9994], ["Ga", 0.5019, 0.9998, 0.0011], ["Ga", 0.6742, 0.3412, 0.999], ["Ga", 0.8269, 0.6658, 0.998], ["Ga", 0.8303, 0.1708, 0.0049], ["N", 0.166, 0.671, 0.0143], ["N", 0.3341, 0.0002, 0.014], ["N", 0.1712, 0.1738, 0.01], ["N", 0.3268, 0.4988, 0.0124], ["N", 0.5011, 0.835, 0.0161], ["N", 0.5005, 0.334, 0.0124], ["N", 0.6648, 0.668, 0.0143], ["N", 0.8323, 0.0015, 0.0126], ["N", 0.6663, 0.1729, 0.0151], ["N", 0.8367, 0.5076, 0.0135], ["N", 0.995, 0.8326, 0.0135], ["N", 0.9959, 0.339, 0.0136], ["Ga", 0.1659, 0.6672, 0.0556], ["Ga", 0.3331, 0.9995, 0.0553], ["Ga", 0.1702, 0.1706, 0.0542], ["Ga", 0.3301, 0.4997, 0.0554], ["Ga", 0.4998, 0.8335, 0.0566], ["Ga", 0.5002, 0.3313, 0.0555], ["Ga", 0.6684, 0.668, 0.0562], ["Ga", 0.8321, 0.9994, 0.0564], ["Ga", 0.6656, 0.1675, 0.0565], ["Ga", 0.8347, 0.5011, 0.055], ["Ga", 0.9994, 0.8313, 0.0558], ["Ga", 0.0012, 0.3362, 0.0554], ["N", 0.0, 0.5, 0.0696], ["N", 0.1667, 0.8333, 0.0696], ["N", 0.0, 0.0, 0.0696], ["N", 0.1667, 0.3333, 0.0696], ["N", 0.3333, 0.6667, 0.0696], ["N", 0.3333, 0.1667, 0.0696], ["N", 0.5, 0.5, 0.0696], ["N", 0.6667, 0.8333, 0.0696], ["N", 0.5, 0.0, 0.0696], ["N", 0.6667, 0.3333, 0.0696], ["N", 0.8333, 0.6667, 0.0696], ["N", 0.8333, 0.1667, 0.0696], ["Ga", 0.0, 0.5, 0.1117], ["Ga", 0.1667, 0.8333, 0.1117], ["Ga", 0.0, 0.0, 0.1117], ["Ga", 0.1667, 0.3333, 0.1117], ["Ga", 0.3333, 0.6667, 0.1117], ["Ga", 0.3333, 0.1667, 0.1117], ["Ga", 0.5, 0.5, 0.1117], ["Ga", 0.6667, 0.8333, 0.1117], ["Ga", 0.5, 0.0, 0.1117], ["Ga", 0.6667, 0.3333, 0.1117], ["Ga", 0.8333, 0.6667, 0.1117], ["Ga", 0.8333, 0.1667, 0.1117], ["N", 0.1667, 0.6667, 0.1254], ["N", 0.3333, 1.0, 0.1254], ["N", 0.1667, 0.1667, 0.1254], ["N", 0.3333, 0.5, 0.1254], ["N", 0.5, 0.8333, 0.1254], ["N", 0.5, 0.3333, 0.1254], ["N", 0.6667, 0.6667, 0.1254], ["N", 0.8333, 1.0, 0.1254], ["N", 0.6667, 0.1667, 0.1254], ["N", 0.8333, 0.5, 0.1254], ["N", 0.0, 0.8333, 0.1254], ["N", 1.0, 0.3333, 0.1254], ["Ga", 0.1667, 0.6667, 0.1675], ["Ga", 0.3333, 1.0, 0.1675], ["Ga", 0.1667, 0.1667, 0.1675], ["Ga", 0.3333, 0.5, 0.1675], ["Ga", 0.5, 0.8333, 0.1675], ["Ga", 0.5, 0.3333, 0.1675], ["Ga", 0.6667, 0.6667, 0.1675], ["Ga", 0.8333, 1.0, 0.1675], ["Ga", 0.6667, 0.1667, 0.1675], ["Ga", 0.8333, 0.5, 0.1675], ["Ga", 0.0, 0.8333, 0.1675], ["Ga", 1.0, 0.3333, 0.1675], ["N", 0.0, 0.5, 0.1813], ["N", 0.1667, 0.8333, 0.1813], ["N", 0.0, 0.0, 0.1813], ["N", 0.1667, 0.3333, 0.1813], ["N", 0.3333, 0.6667, 0.1813], ["N", 0.3333, 0.1667, 0.1813], ["N", 0.5, 0.5, 0.1813], ["N", 0.6667, 0.8333, 0.1813], ["N", 0.5, 0.0, 0.1813], ["N", 0.6667, 0.3333, 0.1813], ["N", 0.8333, 0.6667, 0.1813], ["N", 0.8333, 0.1667, 0.1813], ["Ga", 0.0, 0.5, 0.2233], ["Ga", 0.1667, 0.8333, 0.2233], ["Ga", 0.0, 0.0, 0.2233], ["Ga", 0.1667, 0.3333, 0.2233], ["Ga", 0.3333, 0.6667, 0.2233], ["Ga", 0.3333, 0.1667, 0.2233], ["Ga", 0.5, 0.5, 0.2233], ["Ga", 0.6667, 0.8333, 0.2233], ["Ga", 0.5, 0.0, 0.2233], ["Ga", 0.6667, 0.3333, 0.2233], ["Ga", 0.8333, 0.6667, 0.2233], ["Ga", 0.8333, 0.1667, 0.2233], ["N", 0.1667, 0.6667, 0.2371], ["N", 0.3333, 1.0, 0.2371], ["N", 0.1667, 0.1667, 0.2371], ["N", 0.3333, 0.5, 0.2371], ["N", 0.5, 0.8333, 0.2371], ["N", 0.5, 0.3333, 0.2371], ["N", 0.6667, 0.6667, 0.2371], ["N", 0.8333, 1.0, 0.2371], ["N", 0.6667, 0.1667, 0.2371], ["N", 0.8333, 0.5, 0.2371], ["N", 0.0, 0.8333, 0.2371], ["N", 1.0, 0.3333, 0.2371], ["H", 0.3333, 1.0, 0.259], ["H", 0.1667, 0.1667, 0.259], ["H", 0.3333, 0.5, 0.259], ["H", 0.5, 0.8333, 0.259], ["H", 0.6667, 0.6667, 0.259], ["H", 0.6667, 0.1667, 0.259], ["H", 0.8333, 0.5, 0.259], ["H", 0.0, 0.8333, 0.259], ["H", 1.0, 0.3333, 0.259], ["Sc", 0.8464, 0.8214, 0.6697], ["O", 0.5289, 0.758, 0.7514], ["O", 0.1283, 0.7671, 0.9023], ["O", 0.5054, 0.9868, 0.7403], ["Sc", 0.3503, 0.8152, 0.6747], ["O", 0.6409, 0.6226, 0.9079], ["O", 0.6838, 0.3423, 0.7455], ["O", 0.5516, 0.2948, 0.9109], ["O", 0.7723, 0.0372, 0.8206], ["O", 0.0598, 0.4625, 0.9008], ["Sc", 0.2072, 0.5626, 0.9365], ["Sc", 0.6849, 0.9969, 0.6656], ["N", 0.1818, 0.6403, 0.8495], ["N", 0.3599, 0.6651, 0.9039], ["Sc", 0.2572, 0.9912, 0.9273], ["O", 0.4468, 0.8608, 0.801], ["Sc", 0.9958, 0.1409, 0.7166], ["O", 0.3348, 0.6661, 0.6465], ["Sc", 0.8357, 0.3149, 0.6623], ["O", 0.5644, 0.0106, 0.9652], ["O", 0.0082, 0.9827, 0.6433], ["O", 0.9735, 0.311, 0.8036], ["O", 0.6635, 0.8857, 0.9059], ["Sc", 0.6448, 0.9303, 0.7287], ["O", 0.0312, 0.0774, 0.8053], ["Sc", 0.5669, 0.1592, 0.9382], ["O", 0.1799, 0.1775, 0.6946], ["O", 0.332, 0.1582, 0.6428], ["N", 0.1817, 0.6341, 0.781], ["O", 0.3753, 0.1413, 0.9587], ["Sc", 0.1275, 0.4294, 0.7749], ["O", 0.3307, 0.9888, 0.6861], ["Sc", 0.8354, 0.8825, 0.8219], ["O", 0.5344, 0.4806, 0.7446], ["Sc", 0.9128, 0.3729, 0.9321], ["Sc", 0.0612, 0.6587, 0.8132], ["O", 0.8163, 0.9782, 0.6961], ["O", 0.4711, 0.3028, 0.6931], ["O", 0.7007, 0.7179, 0.8464], ["Sc", 0.2258, 0.4982, 0.8732], ["O", 0.6769, 0.8222, 0.6444], ["O", 0.2256, 0.8433, 0.7427], ["O", 0.6144, 0.1795, 0.798], ["Sc", 0.7551, 0.7956, 0.9299], ["O", 0.4962, 0.8484, 0.8559], ["O", 0.4927, 0.502, 0.6422], ["Sc", 0.3731, 0.8022, 0.7629], ["O", 0.7021, 0.3507, 0.9603], ["O", 0.1757, 0.2989, 0.749], ["O", 0.818, 0.1491, 0.64], ["Sc", 0.3388, 0.334, 0.6624], ["O", 0.8114, 0.1247, 0.7458], ["Sc", 0.5495, 0.7112, 0.8777], ["O", 0.3418, 0.7077, 0.9633], ["O", 0.4065, 0.5675, 0.8506], ["Sc", 0.9911, 0.7151, 0.936], ["O", 0.8621, 0.5271, 0.9116], ["Sc", 0.5429, 0.2961, 0.7772], ["Sc", 0.7851, 0.1652, 0.7885], ["Sc", 0.709, 0.5137, 0.7202], ["O", 0.9193, 0.1341, 0.8772], ["O", 0.2418, 0.1029, 0.8947], ["O", 0.3594, 0.1859, 0.7507], ["O", 0.8031, 0.6605, 0.9585], ["Sc", 0.3254, 0.8277, 0.8792], ["Sc", 0.1705, 0.0035, 0.828], ["Sc", 0.4566, 0.1844, 0.8757], ["O", 0.8589, 0.6744, 0.6429], ["O", 0.6208, 0.1523, 0.8633], ["O", 0.6878, 0.6583, 0.6931], ["O", 0.6625, 0.3054, 0.6416], ["Sc", 0.3588, 0.0267, 0.729], ["O", 0.3441, 0.4786, 0.6918], ["Sc", 0.8187, 0.2992, 0.7245], ["Sc", 0.0734, 0.6379, 0.738], ["Sc", 0.1702, 0.1424, 0.7724], ["O", 0.5221, 0.8303, 0.6912], ["O", 0.1848, 0.319, 0.8496], ["O", 0.9956, 0.4318, 0.7454], ["Sc", 0.3536, 0.6781, 0.8217], ["O", 0.3125, 0.1974, 0.8072], ["Sc", 0.721, 0.0762, 0.8862], ["O", 0.1823, 0.347, 0.6427], ["Sc", 0.0387, 0.0457, 0.8907], ["O", 0.0021, 0.9593, 0.8533], ["O", 0.51, 0.3673, 0.855], ["Sc", 0.9459, 0.8224, 0.7649], ["N", 0.1065, 0.3645, 0.9552], ["O", 0.9632, 0.8935, 0.9216], ["O", 0.145, 0.8561, 0.9613], ["Sc", 0.3561, 0.342, 0.7238], ["N", 0.4272, 0.979, 0.9128], ["Sc", 0.6743, 0.4774, 0.9265], ["O", 0.4967, 0.9829, 0.6446], ["O", 0.8334, 0.4616, 0.6948], ["Sc", 0.1526, 0.4717, 0.6723], ["Sc", 0.9727, 0.6292, 0.6717], ["O", 0.0208, 0.8277, 0.6859], ["O", 0.0177, 0.5586, 0.9587], ["Sc", 0.9927, 0.1884, 0.8349], ["Sc", 0.5267, 0.0198, 0.8298], ["O", 0.7647, 0.7766, 0.7842], ["Sc", 0.5592, 0.6173, 0.7752], ["N", 0.0628, 0.8379, 0.8011], ["N", 0.0071, 0.4956, 0.6455], ["O", 0.0254, 0.0078, 0.7444], ["Sc", 0.6891, 0.5325, 0.84], ["O", 0.888, 0.567, 0.842], ["O", 0.3418, 0.9942, 0.8482], ["O", 0.1613, 0.6526, 0.6939], ["O", 0.7564, 0.1911, 0.9215], ["O", 0.896, 0.6494, 0.7418], ["Sc", 0.0053, 0.5913, 0.8776], ["Sc", 0.162, 0.0168, 0.6717], ["Sc", 0.3733, 0.3855, 0.8276], ["O", 0.6757, 0.1582, 0.6894], ["O", 0.6405, 0.8071, 0.9614], ["O", 0.5856, 0.4707, 0.8021], ["Sc", 0.4951, 0.8442, 0.9353], ["Sc", 0.5221, 0.6478, 0.6729], ["O", 0.3605, 0.523, 0.795], ["Sc", 0.5118, 0.1728, 0.6684], ["O", 0.9782, 0.3041, 0.6933]]}, "definitions": "The barrier for holes is the channel's valence edge less the insulator's, and that for electrons is the insulator's conduction edge less the channel's. By our own rule, the glass's valence edge passes over one filled level for every 20 anions, which in oxides usually puts it 0.2 to 0.7 eV under the highest, and with nitrogen can put it further. Its conduction edge passes over up to as many empty levels that are spread over fewer than ten atoms.", "run_times": ["r²SCAN and HSE06 on the channel's crystal (4 atoms): 11 s on 16 vCPUs (Intel Xeon).", "melt, quench and vibrations of the glass with PET-MAD, 6 runs (107 atoms): 2,250 to 2,379 s each on 4 vCPUs (AMD EPYC).", "r²SCAN relaxation of the glass in the DFT code, 6 runs (107 atoms): 133 to 619 s each on 16 vCPUs (AMD EPYC, Intel Xeon).", "levels of the glass in the DFT code, once with HSE06 and twice with dielectric-dependent PBE0, 6 runs (107 atoms): 190 to 621 s each on 16 vCPUs (AMD EPYC, Intel Xeon).", "melt and quench of the insulator on the channel with PET-MAD, 10 runs (291 atoms): 1,000 to 2,315 s each on 16 vCPUs (AMD EPYC, Intel Xeon).", "r²SCAN relaxation of the stack in the DFT code, 10 runs (381 atoms): 334 to 837 s each on 16 vCPUs (AMD EPYC, Intel Xeon)."]}